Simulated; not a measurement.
{"formula": "Ti4Sb2N", "space_group": "Pbam", "property": "orbital make-up of the electronic states", "method": {"name": "r²SCAN, with Löwdin's projections of the states", "program": "our DFT code", "known_error": "In our tests on 61 crystals, our DFT code and VASP agreed within 0.05 eV on a centre and 1 point on a share nine times in ten, but another choice of orbitals often changes a share by 10 to 60% of itself, and typically moves a centre by 0.1 eV, or by 0.3 for an early metal's d and 0.7 for a metal's p."}, "notes": ["Our DFT code projects the states on free atoms' orbitals, made orthogonal by Löwdin's method, and our own script averages over energy, so counts and shares are approximate.", "A shell's centre is the mean energy of the middle 80% of its filled states, over all its element's atoms, and its marks are the means around their 10% and 90% points. Its count includes its share of the bonds, so a formally empty shell has one too.", "What a shell has below the lowest energy that is counted, as in the 2s bands of N, O and F, is left out, so its count can be short.", "Energies are from the Fermi level, and states are counted down to −12 eV, or −17 for Sb 5s. A shell may have gaps between its marks, so its centre is a mean and needn't be a level. Weight in a distant band can pull a mark far out, and the centre too.", "Densities of states are of both spins, and are converged to about 5%, except beside narrow peaks and in dips. Those at the Fermi level are averaged over about 0.1 eV, so beside a steep edge they take in its tail.", "The rest of the states lies in shells that aren't named, such as most elements' outer s, or in no orbital, as between the atoms. Most metals' empty p shells aren't projected on, so their neighbours' counts and shares take in part of that weight.", "These states are calculated without spin–orbit coupling, which would split Sb 5p."], "caution": "The crystal's structure or ground state is in some doubt; see the notes after the results.", "structure": {"cell": {"a": 6.931, "b": 10.047, "c": 3.394}, "sites": [["Ti", "4g", 0.1692, 0.0657, 0], ["Ti", "4h", 0.1257, 0.8194, 0.5], ["Sb", "4g", 0.0635, 0.3489, 0], ["N", "2b", 0, 0, 0.5]], "relaxed_in": "r²SCAN", "starting_structure": "a calculated one from the Alexandria database"}, "values": {"filled_shells": {"Ti 3d": {"electrons_per_atom": 3.0, "centre_eV": -1.97, "lower_mark_eV": -5.5, "upper_mark_eV": -0.3}, "Sb 5s": {"electrons_per_atom": 1.5, "centre_eV": -10.36, "lower_mark_eV": -11.6, "upper_mark_eV": -7.0}, "Sb 5p": {"electrons_per_atom": 3.7, "centre_eV": -3.76, "lower_mark_eV": -6.0, "upper_mark_eV": -1.6}, "N 2p": {"electrons_per_atom": 4.1, "centre_eV": -5.4, "lower_mark_eV": -6.2, "upper_mark_eV": -4.3}}, "states_at_the_fermi_level_per_eV_per_atom": 0.63, "mean_states_per_eV_per_atom_in_ranges_from_the_fermi_level": {"−1.5 to 0 eV": 0.69, "−0.3 to 0 eV": 0.8, "0 to 0.3 eV": 0.58, "0 to 1.5 eV": 0.86}, "shares_at_the_fermi_level_percent": {"Ti 3d": 87, "Sb 5p": 5, "N 2p": 1, "Sb 5s": 1, "the rest": 6}, "states_at_the_fermi_level_per_eV_per_atom_of_its_element": {"Ti 3d": 0.96, "Sb 5s": 0.017, "Sb 5p": 0.12, "N 2p": 0.042}}, "ground_state": {"method": "r²SCAN", "program": "our DFT code", "energy_above_hull_meV_per_atom": 80, "magnetic_order": "antiferromagnetic", "kind_of_order_is_decided_in_this_method": false}, "notes_on_the_results": {"notes": ["Within 1.5 eV of the Fermi level the density of states, per eV and atom and averaged over about 0.1 eV, is highest (1.22) at the upper end of that range. Within 1.5 eV of the Fermi level it is lowest (0.56) at +0.10 eV.", "The remaining notes are on the crystal's structure and ground state.", "The magnetic order is undecided, since the lowest states are too close to rank with confidence. DFT often gives a metal weak moments that the real one lacks, so this one's may not be real."]}, "run_times": {"this_property": ["Our DFT code, r²SCAN single point with density of states (14 atoms, 220 k-points, 1,330-point k-mesh for the density of states, spin-polarised): 2.1 min on 16 vCPUs (Intel Xeon)."]}}